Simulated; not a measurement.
{"formula": "NaInW2O8", "space_group": "P2/c", "property": "surface energy and band edges", "of": {"face": "(1 0 0)", "termination": "half a plane of Na, with O at 1.42 Å beneath it as cut"}, "method": {"name": "r²SCAN on a slab, with HSE06 for the band edges that are marked so", "program": "dft", "known_error": "In our tests on ten faces, ionisation energies were on average 0.4 eV off in HSE06 and 0.8 in r²SCAN, and up to 1.1 and 1.7 too low (MgO), and seven faces' affinities 0.3 and 0.4 eV off on average, and up to 0.9 and 1.2; the surface energy is untested."}, "notes": ["The cut leaves half of one plane on each side, and a face that ends in a whole plane can have very different values.", "The cut breaks 20.4 Na–O (2.33 to 2.41 Å) bonds per nm², for the two new faces together.", "The slab is bare and stoichiometric. A learned potential (PET-OMat) chose its cut and starting positions, from which r²SCAN relaxed it, with its middle held. A reconstruction may have been missed.", "The values leave out spin–orbit coupling.", "The remaining notes are on the crystal's structure and ground state.", "In a wide-gap oxide of Ti, V, Nb, Ta, Mo or W, the gap in r²SCAN is typically 0 to 15% below the measured edge of absorption, by our tests."], "values": {"surface_energy_J_per_m2": 0.59, "ionisation_energy_eV": 4.86, "electron_affinity_eV": 1.15, "ionisation_energy_hse06_eV": 5.64, "electron_affinity_hse06_eV": 0.86, "gap_at_face_eV": 3.71, "tensile_surface_stress_averaged_over_directions_N_per_m": -0.8, "outer_atoms_move_out_from_slab_middle_A": {"Na": -0.33}}, "structure": {"cell": {"a": 10.077, "b": 5.835, "c": 5.037, "beta": 90.96}, "sites": [["Na", "2e", 0, 0.1829, 0.25], ["In", "2f", 0.5, 0.1859, 0.25], ["W", "4g", 0.2545, 0.3213, 0.7529], ["O", "4g", 0.1405, 0.1298, 0.621], ["O", "4g", 0.1652, 0.4063, 0.059], ["O", "4g", 0.3663, 0.3949, 0.4506], ["O", "4g", 0.3823, 0.1237, 0.8959]], "relaxed_in": "r²SCAN", "starting_structure": "a measured one from the Crystallography Open Database", "slab": {"atoms": 72, "thickness_A": 30.2, "surface_cell": {"a": 5.04, "b": 5.83, "gamma": 90.0}}}, "ground_state": {"method": "r²SCAN", "program": "dft", "energy_above_hull_meV_per_atom": 0, "magnetic_order": "none"}, "run_times": {"this_property": ["The learned potential PET-OMat, first guess at the structure, which DFT may not use (24 atoms): 12 s on 4 vCPUs (Intel Xeon).", "The learned potential PET-OMat, screening and relaxations of candidate slabs, 4 runs: from 2.1 min (at most 128 atoms, 1 face) to 8.8 min (at most 128 atoms, 14 faces) on 16 vCPUs, summing to 20 min.", "r²SCAN relaxation in a fixed cell, 6 runs (cell with vacuum): from 31 s (48 atoms, 12 k-points, 5 steps) to 81 s (96 atoms, 8 k-points, 6 steps) on 16 vCPUs, summing to 4.8 min.", "r²SCAN single point, 8 runs (cell with vacuum): from 13 s (72 atoms, 8 k-points) to 48 s (72 atoms, 16 k-points) on 16 vCPUs, summing to 3.9 min.", "r²SCAN single point, 4 runs: from 13 s (24 atoms, 40 k-points) to 47 s (48 atoms, 6 k-points, cell with vacuum) on 4 vCPUs, summing to 98 s.", "r²SCAN single point with band energies, 3 runs (cell with vacuum): from 75 s (72 atoms, 8 k-points, bands at 22 k-points) to 2.1 min (96 atoms, 8 k-points, bands at 22 k-points) on 16 vCPUs (Intel Xeon), summing to 5.2 min.", "r²SCAN single point with band energies, 2 runs (24 atoms, bands at 1 k-point): 5 s (18 k-points) and 6 s (24 k-points) on 4 vCPUs (AMD EPYC).", "HSE06 single point with band energies (24 atoms, 18 k-points, bands at 7 k-points): 36 s on 16 vCPUs (Intel Xeon).", "HSE06 single point, 3 runs (cell with vacuum): from 86 s (48 atoms, 6 k-points) to 4.9 min (72 atoms, 6 k-points) on 16 vCPUs (Intel Xeon), summing to 8.7 min.", "Together these used 12 vCPU-hours.", "These runs were for 3 cuts of its faces together."]}}